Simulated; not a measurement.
{"formula": "LaPt2AlSi", "space_group": "P4/nmm", "property": "a calculation that gave no result", "of": {"calculation": "a search for hops in a learned potential", "settings": {"ion": "Pt", "by": "vacancy"}}, "method": {"name": "a search for hops in a learned potential, for the crystal as relaxed in r²SCAN", "program": "UPET 0.3.1, and the DFT code"}, "structure": {"origin_choice": 2, "cell": {"a": 4.295, "c": 10.225}, "sites": [["La", "2c", 0.25, 0.25, 0.2476], ["Pt", "2a", 0.75, 0.25, 0], ["Pt", "2c", 0.25, 0.25, 0.638], ["Al", "2b", 0.75, 0.25, 0.5], ["Si", "2c", 0.25, 0.25, 0.875]], "relaxed_in": "r²SCAN", "starting_structure": "a calculated one from the Open Quantum Materials Database"}, "ground_state": {"method": "r²SCAN", "program": "dft", "energy_above_hull_meV_per_atom": 0, "magnetic_order": "none"}, "notes_on_the_results": {"notes": ["No barrier is given for Pt by vacancies, since the lowest path that was found between Pt's own sites needs a hop of 3.04 Å, while Si's lie 2.42 Å from them, so that a cycle of jumps through those, which isn't tried, may be lower. So DFT had no sound path to calculate. The search ran in the learned potential PET-MAD, in a supercell of 80 atoms that repeats every 12.1 Å, with the crystal's lattice held. The vacancy and its saddles were then relaxed again in a cell of 320 atoms (17.2 Å), whose energies are given. The vacancy is lowest at Pt1. It is 1.27 eV higher at Pt2. Energies are counted from the vacancy's lowest form. The vacancy's lowest hops are one from Pt1 to Pt1, of 3.04 Å along ⟨110⟩, with its saddle at 1.11 eV; one from Pt1 to Pt1, of 4.29 Å along a, at 3.06 eV; one from Pt1 to Pt2, of 4.28 Å in the ac plane, at 3.18 eV; one from Pt1 to Pt2, of 6.06 Å, at 4.57 eV; one from Pt2 to Pt2, of 4.29 Å along a, at 4.57 eV. Of 7 candidate hops, 6 were followed to a saddle. The search dropped 1 of the 7 beforehand, for lying over about 5 eV halfway or for sliding to another resting place. As the potential relaxes them, without DFT, the hops that it followed to a saddle cross the crystal in the ab plane at 1.11 eV, which fails a check and may be far off. That figure doesn't count as a value. Every barrier, place, length and energy here, but the perfect crystal's, comes from structures that the learned potential relaxed and DFT didn't. Within one search, any second potential only recalculates the energies, with no atom moved, and its figures aren't given here."]}, "run_times": {"this_calculation": ["The learned potential PET-MAD, relaxations and nudged elastic bands for a vacancy's hops, then single points of the smaller cell in PET-OMat (79 atoms, at least 6 paths, minima and saddles relaxed again with 319 atoms): 10 min on 16 vCPUs (AMD EPYC)."]}}